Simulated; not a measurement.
{"material": "amorphous MgO on Ge", "family": "amorphous insulators on silicon, germanium and other cubic channels", "design": {"channel": "Ge", "host": "Mg", "guest": null, "share": 0.3, "nitrogen": 0}, "what": "one periodic stack of amorphous MgO and Ge(001), with two interfaces", "formula": "Mg80Ge88O96", "method": "A stack is periodic, with two abrupt interfaces on Ge(001), and has no native oxide, interlayer, hydrogen or fixed charge. The insulator has just enough extra anions to take the electrons of the faces' cut bonds. The insulator was melted and quenched between the faces by the learned potential PET-MAD, with every mass set to 25 u, under restraints that keep the channel whole, its back bonds free of anions, the anions apart and the film unpolarised. Then r²SCAN relaxed it for up to about eight steps at one k-point, with the channel's inner planes held, and lined up the two sides by the potentials at their atoms. The insulator's edges are medians over 6 cells of the glass alone, which PET-MAD quenched and r²SCAN relaxed. They are from PBE0 with 1/ε∞ of exact exchange, in one snapshot of PET-MAD's zero-point and 300 K vibrations. The channel's edges are HSE06's at r²SCAN's lattice, with the valence edge raised as spin–orbit coupling raises r²SCAN's. The code is our DFT code, but for the channel's lattice and spin–orbit shift and the glass's ε∞, which are VASP's.", "check_against_measurements": {"summary": "This method failed its check, against internal photoemission from one group on 12 channels and photoemission from seven groups on silicon. Between channels, a change in the insulator's conduction edge over the channel's valence edge was 0.68 eV off (root mean square), where 0.5 was allowed and predicting no change gives 0.70. A change of insulator was 0.69 eV off for electrons, against 0.64, and 0.87 for holes, against 0.92. Without silica, both were about twice as far off as predicting no change. Against internal photoemission, the conduction edges of insulators other than silica lay 0.5 eV too low on silicon, on average, and 0.5 eV too high on germanium. Barriers for holes were 0.7 eV too high on average, and Al₂O₃'s and HfO₂'s on silicon 0.9 to 2.3 eV too high. Nine of the alloy channels weren't compared, SiGe among them. The channel's gap, which the barrier for electrons subtracts, is unchecked, as are the density, the permittivity and the bonds.", "properties": {}}, "caveats": ["The potential feels no long-range field, and it sets where the ions near the interface end up, and so the interface's dipole. Melting eight pairs again in r²SCAN moved their mean barriers by up to 0.7 eV, and the standard errors leave that out.", "A stack has a gap if r²SCAN gives it over 0.3 eV at its one k-point. The others are averaged in, and the mean is unsound if they are the majority.", "By our own rule, a cell is partly crystallised if its cations' strongest Bragg peak is over half a perfect crystal's. Glassy ones have 0.15 to 0.4 of it, and some lie between.", "The hybrid's gaps of these glasses can miss those of real films by about 2 eV either way. Silica's is 9.9 eV against a measured 8.9 (Afanas'ev and Stesmans, 2000)."], "this_stack": {"electron_barrier_ev": 2.41, "hole_barrier_ev": 2.632, "r2scan_gap_at_one_k_point_ev": 0.422}, "mean_of_all_stacks": {"electron_barrier_ev": 2.415, "hole_barrier_ev": 2.627, "percent_with_a_gap": 100.0}, "partly_crystallised": false, "strongest_bragg_peak_of_the_cations": 0.18, "mean_atom_of_the_channel_faces": {"bonds_to_insulator_anions": 2.062, "bonds_to_insulator_cations": 0.312, "bonds_along_the_face": 0.0, "share_with_under_four_bonds": 0.062}, "largest_force_left_ev_angstrom": 0.069, "quench_ps": 14.1, "structure_from_learned_potential": {"lattice_angstrom": [[11.361, 0.0, 0.0], [0.0, 11.361, 0.0], [0.0, 0.0, 32.475]], "sites_fractional": [["Ge", 0.0143, 0.9952, 0.4339], ["Ge", 0.3498, 0.2734, 0.4748], ["Ge", 0.9987, 0.4879, 0.4347], ["Ge", 0.2753, 0.772, 0.4249], ["Ge", 0.4925, 0.9742, 0.4354], ["Ge", 0.7728, 0.2868, 0.438], ["Ge", 0.499, 0.527, 0.4342], ["Ge", 0.7327, 0.7313, 0.4379], ["Ge", 0.1502, 0.3551, 0.3993], ["Ge", 0.3661, 0.1414, 0.4023], ["Ge", 0.1371, 0.8891, 0.3859], ["Ge", 0.3789, 0.6281, 0.3843], ["Ge", 0.6198, 0.3797, 0.3951], ["Ge", 0.8797, 0.1321, 0.3959], ["Ge", 0.6328, 0.8724, 0.3917], ["Ge", 0.8804, 0.6284, 0.3943], ["Ge", 0.0067, 0.2563, 0.3514], ["Ge", 0.2651, 0.0165, 0.3487], ["Ge", 0.0027, 0.7538, 0.35], ["Ge", 0.2441, 0.4946, 0.3497], ["Ge", 0.4984, 0.2475, 0.3528], ["Ge", 0.7556, 0.0059, 0.3512], ["Ge", 0.5072, 0.7559, 0.3467], ["Ge", 0.7505, 0.5029, 0.3511], ["Ge", 0.125, 0.125, 0.3061], ["Ge", 0.375, 0.375, 0.3061], ["Ge", 0.125, 0.625, 0.3061], ["Ge", 0.375, 0.875, 0.3061], ["Ge", 0.625, 0.125, 0.3061], ["Ge", 0.875, 0.375, 0.3061], ["Ge", 0.625, 0.625, 0.3061], ["Ge", 0.875, 0.875, 0.3061], ["Ge", 0.0, 0.0, 0.2624], ["Ge", 0.25, 0.25, 0.2624], ["Ge", 0.0, 0.5, 0.2624], ["Ge", 0.25, 0.75, 0.2624], ["Ge", 0.5, 0.0, 0.2624], ["Ge", 0.75, 0.25, 0.2624], ["Ge", 0.5, 0.5, 0.2624], ["Ge", 0.75, 0.75, 0.2624], ["Ge", 0.125, 0.375, 0.2186], ["Ge", 0.375, 0.125, 0.2186], ["Ge", 0.125, 0.875, 0.2186], ["Ge", 0.375, 0.625, 0.2186], ["Ge", 0.625, 0.375, 0.2186], ["Ge", 0.875, 0.125, 0.2186], ["Ge", 0.625, 0.875, 0.2186], ["Ge", 0.875, 0.625, 0.2186], ["Ge", 0.0, 0.25, 0.1749], ["Ge", 0.25, 0.0, 0.1749], ["Ge", 0.0, 0.75, 0.1749], ["Ge", 0.25, 0.5, 0.1749], ["Ge", 0.5, 0.25, 0.1749], ["Ge", 0.75, 0.0, 0.1749], ["Ge", 0.5, 0.75, 0.1749], ["Ge", 0.75, 0.5, 0.1749], ["Ge", 0.125, 0.125, 0.1312], ["Ge", 0.375, 0.375, 0.1312], ["Ge", 0.125, 0.625, 0.1312], ["Ge", 0.375, 0.875, 0.1312], ["Ge", 0.625, 0.125, 0.1312], ["Ge", 0.875, 0.375, 0.1312], ["Ge", 0.625, 0.625, 0.1312], ["Ge", 0.875, 0.875, 0.1312], ["Ge", 0.005, 0.9944, 0.0856], ["Ge", 0.2531, 0.247, 0.0873], ["Ge", 0.9934, 0.5034, 0.0871], ["Ge", 0.2537, 0.7548, 0.084], ["Ge", 0.4993, 0.0013, 0.0871], ["Ge", 0.7539, 0.2522, 0.087], ["Ge", 0.5019, 0.4987, 0.0863], ["Ge", 0.7542, 0.7504, 0.0869], ["Ge", 0.1157, 0.3715, 0.0473], ["Ge", 0.363, 0.1104, 0.0421], ["Ge", 0.1338, 0.8827, 0.0353], ["Ge", 0.3857, 0.6301, 0.0416], ["Ge", 0.632, 0.3787, 0.0417], ["Ge", 0.8807, 0.1243, 0.045], ["Ge", 0.6322, 0.876, 0.0445], ["Ge", 0.8767, 0.6315, 0.0403], ["Ge", 0.0147, 0.2309, 0.9995], ["Ge", 0.2084, 0.0194, 0.9761], ["Ge", 0.0238, 0.7318, 0.9938], ["Ge", 0.2353, 0.5085, 0.0085], ["Ge", 0.5176, 0.2295, 0.005], ["Ge", 0.7419, 0.0196, 0.0009], ["Ge", 0.5249, 0.7457, 0.9974], ["Ge", 0.7308, 0.5285, 0.9961], ["Mg", 0.0357, 0.8398, 0.598], ["O", 0.4844, 0.2826, 0.9551], ["O", 0.8775, 0.3993, 0.4528], ["O", 0.5244, 0.2842, 0.6432], ["Mg", 0.9763, 0.2389, 0.7933], ["Mg", 0.4365, 0.1528, 0.6697], ["O", 0.1095, 0.1633, 0.8209], ["Mg", 0.5892, 0.9322, 0.7911], ["Mg", 0.2599, 0.4095, 0.7754], ["O", 0.3458, 0.9109, 0.5488], ["O", 0.8085, 0.99, 0.7031], ["O", 0.9154, 0.7265, 0.6169], ["Mg", 0.6002, 0.211, 0.914], ["O", 0.2431, 0.9667, 0.7677], ["Mg", 0.6614, 0.6074, 0.5136], ["O", 0.474, 0.833, 0.9579], ["Mg", 0.3775, 0.3366, 0.8518], ["O", 0.8174, 0.034, 0.5342], ["Mg", 0.116, 0.2169, 0.5063], ["Mg", 0.3976, 0.9957, 0.7393], ["O", 0.3086, 0.5298, 0.7345], ["O", 0.5264, 0.647, 0.6881], ["Mg", 0.8301, 0.2082, 0.5309], ["O", 0.6036, 0.1557, 0.7147], ["Mg", 0.4961, 0.0928, 0.8466], ["Mg", 0.2852, 0.8773, 0.8208], ["O", 0.7474, 0.7917, 0.8926], ["Mg", 0.0246, 0.4876, 0.7761], ["O", 0.0425, 0.5597, 0.4833], ["Mg", 0.114, 0.3225, 0.8575], ["Mg", 0.6912, 0.9143, 0.5176], ["O", 0.9847, 0.2176, 0.6285], ["Mg", 0.6864, 0.6013, 0.6648], ["O", 0.6943, 0.5656, 0.8611], ["Mg", 0.6503, 0.7435, 0.7412], ["Mg", 0.6027, 0.1914, 0.6014], ["O", 0.3358, 0.0844, 0.9509], ["O", 0.0157, 0.824, 0.7022], ["Mg", 0.877, 0.876, 0.9153], ["Mg", 0.705, 0.4681, 0.5849], ["Mg", 0.9233, 0.0945, 0.67], ["Mg", 0.0145, 0.5892, 0.6237], ["O", 0.5906, 0.459, 0.5365], ["Mg", 0.1415, 0.5184, 0.931], ["O", 0.8318, 0.2482, 0.6947], ["O", 0.4833, 0.9867, 0.659], ["Mg", 0.9502, 0.6465, 0.7177], ["O", 0.157, 0.9633, 0.9274], ["O", 0.2836, 0.6282, 0.5452], ["O", 0.4726, 0.0709, 0.7862], ["O", 0.0701, 0.8598, 0.5389], ["Mg", 0.3599, 0.6388, 0.6629], ["Mg", 0.1825, 0.2034, 0.7171], ["Mg", 0.0932, 0.9552, 0.738], ["Mg", 0.4815, 0.229, 0.7553], ["O", 0.2575, 0.2634, 0.889], ["O", 0.7548, 0.4327, 0.6515], ["Mg", 0.6948, 0.4633, 0.7613], ["Mg", 0.0436, 0.548, 0.8579], ["Mg", 0.2835, 0.1203, 0.8012], ["Mg", 0.467, 0.8206, 0.6825], ["O", 0.1705, 0.6355, 0.8891], ["Mg", 0.5546, 0.7525, 0.588], ["O", 0.5593, 0.9875, 0.4848], ["Mg", 0.6454, 0.0203, 0.6806], ["O", 0.3056, 0.1432, 0.505], ["O", 0.2639, 0.4346, 0.9618], ["Mg", 0.1756, 0.4784, 0.6965], ["O", 0.8101, 0.9928, 0.9533], ["O", 0.5969, 0.6072, 0.7729], ["O", 0.1763, 0.4705, 0.8236], ["Mg", 0.6439, 0.31, 0.6864], ["O", 0.1274, 0.8486, 0.8456], ["Mg", 0.0582, 0.7447, 0.4915], ["O", 0.5649, 0.3892, 0.7311], ["O", 0.351, 0.282, 0.7952], ["Mg", 0.4938, 0.6614, 0.8187], ["O", 0.5418, 0.881, 0.7328], ["Mg", 0.7936, 0.993, 0.5934], ["O", 0.9924, 0.7709, 0.9423], ["Mg", 0.7666, 0.143, 0.7363], ["O", 0.7214, 0.105, 0.6309], ["Mg", 0.71, 0.6354, 0.9152], ["Mg", 0.4847, 0.0009, 0.9529], ["O", 0.5352, 0.2665, 0.8604], ["O", 0.918, 0.6387, 0.8305], ["O", 0.9604, 0.8669, 0.4602], ["O", 0.7077, 0.3722, 0.8101], ["O", 0.1219, 0.3551, 0.7391], ["O", 0.6272, 0.6117, 0.4508], ["Mg", 0.4373, 0.5288, 0.5397], ["Mg", 0.8794, 0.8378, 0.6628], ["O", 0.748, 0.7704, 0.4896], ["O", 0.6942, 0.857, 0.5754], ["Mg", 0.3767, 0.7621, 0.5089], ["O", 0.3298, 0.0241, 0.8492], ["Mg", 0.3234, 0.2192, 0.5663], ["Mg", 0.59, 0.4333, 0.8482], ["O", 0.1562, 0.693, 0.6202], ["O", 0.0597, 0.0705, 0.4795], ["O", 0.0892, 0.0795, 0.6935], ["Mg", 0.054, 0.0014, 0.8355], ["O", 0.0796, 0.6513, 0.7612], ["O", 0.0171, 0.5269, 0.6789], ["Mg", 0.8175, 0.2658, 0.6299], ["O", 0.767, 0.2474, 0.8939], ["Mg", 0.6261, 0.9098, 0.8785], ["Mg", 0.3634, 0.9666, 0.6167], ["Mg", 0.2557, 0.0859, 0.8956], ["Mg", 0.893, 0.4109, 0.6944], ["O", 0.2159, 0.3532, 0.486], ["O", 0.2211, 0.7145, 0.4718], ["O", 0.1902, 0.9268, 0.6153], ["Mg", 0.4816, 0.5369, 0.7334], ["O", 0.7869, 0.4988, 0.9467], ["O", 0.9775, 0.9247, 0.7842], ["O", 0.2852, 0.4885, 0.6483], ["O", 0.4112, 0.7752, 0.622], ["O", 0.3895, 0.8561, 0.4517], ["Mg", 0.7384, 0.7239, 0.8347], ["O", 0.0264, 0.428, 0.9006], ["Mg", 0.252, 0.6881, 0.7524], ["O", 0.9735, 0.2975, 0.5281], ["Mg", 0.1622, 0.8109, 0.6668], ["Mg", 0.6019, 0.2955, 0.5266], ["O", 0.4018, 0.5234, 0.4764], ["O", 0.3416, 0.3944, 0.5711], ["Mg", 0.1321, 0.8003, 0.9032], ["O", 0.3144, 0.1524, 0.6243], ["O", 0.837, 0.147, 0.7899], ["Mg", 0.788, 0.705, 0.5805], ["Mg", 0.8258, 0.4842, 0.83], ["Mg", 0.8251, 0.9879, 0.8173], ["O", 0.2986, 0.7708, 0.6995], ["O", 0.9376, 0.9635, 0.6246], ["O", 0.9326, 0.2404, 0.9543], ["Mg", 0.0498, 0.2971, 0.5826], ["O", 0.1496, 0.1555, 0.5645], ["O", 0.7877, 0.7251, 0.7008], ["Mg", 0.2273, 0.5355, 0.4928], ["Mg", 0.2233, 0.5204, 0.5903], ["Mg", 0.7203, 0.2138, 0.8342], ["Mg", 0.8635, 0.8721, 0.7417], ["O", 0.6559, 0.6262, 0.6075], ["Mg", 0.4394, 0.0411, 0.5227], ["Mg", 0.1331, 0.0973, 0.6287], ["O", 0.7177, 0.2423, 0.4855], ["O", 0.4327, 0.5068, 0.8448], ["O", 0.6673, 0.0368, 0.8335], ["Mg", 0.9519, 0.4726, 0.5306], ["O", 0.0594, 0.472, 0.5811], ["O", 0.329, 0.7147, 0.8059], ["O", 0.3458, 0.1624, 0.719], ["O", 0.5516, 0.0461, 0.9028], ["Mg", 0.2822, 0.5921, 0.8461], ["O", 0.7324, 0.2885, 0.5744], ["O", 0.9141, 0.0012, 0.8724], ["O", 0.1275, 0.6107, 0.9835], ["O", 0.6291, 0.6407, 0.9734], ["Mg", 0.8743, 0.3689, 0.921], ["Mg", 0.8648, 0.1194, 0.915], ["Mg", 0.3087, 0.2729, 0.9472], ["O", 0.6136, 0.1081, 0.9838], ["Mg", 0.0243, 0.7604, 0.8067], ["Mg", 0.273, 0.7679, 0.5849], ["O", 0.5174, 0.6953, 0.5327], ["O", 0.7512, 0.8381, 0.7848], ["O", 0.8127, 0.5654, 0.5451], ["O", 0.9663, 0.3865, 0.8214], ["Mg", 0.3879, 0.368, 0.628], ["O", 0.5015, 0.1721, 0.554], ["Mg", 0.1893, 0.9913, 0.5475], ["O", 0.1496, 0.1691, 0.9797], ["O", 0.8631, 0.5006, 0.7457], ["O", 0.5631, 0.8081, 0.8348], ["Mg", 0.9552, 0.9629, 0.5127]]}, "structure_after_r2scan": {"lattice_angstrom": [[11.361, 0.0, 0.0], [0.0, 11.361, 0.0], [0.0, 0.0, 32.475]], "sites_fractional": [["Ge", 0.0037, 0.9876, 0.4359], ["Ge", 0.3338, 0.2688, 0.4777], ["Ge", 0.9828, 0.48, 0.4375], ["Ge", 0.2644, 0.7674, 0.4256], ["Ge", 0.4814, 0.9668, 0.4378], ["Ge", 0.7614, 0.2778, 0.4407], ["Ge", 0.4891, 0.5196, 0.4351], ["Ge", 0.722, 0.7238, 0.4409], ["Ge", 0.1351, 0.359, 0.3974], ["Ge", 0.3628, 0.1371, 0.4004], ["Ge", 0.1303, 0.8885, 0.3874], ["Ge", 0.3734, 0.6258, 0.3858], ["Ge", 0.6144, 0.3747, 0.3964], ["Ge", 0.8721, 0.1266, 0.3983], ["Ge", 0.6268, 0.869, 0.3928], ["Ge", 0.8721, 0.626, 0.3946], ["Ge", 1.0, 0.2484, 0.3519], ["Ge", 0.2613, 0.0121, 0.3487], ["Ge", 0.9995, 0.7506, 0.3505], ["Ge", 0.2421, 0.4922, 0.3495], ["Ge", 0.4962, 0.2447, 0.3521], ["Ge", 0.7514, 0.0026, 0.3515], ["Ge", 0.5026, 0.7523, 0.3473], ["Ge", 0.7455, 0.498, 0.3516], ["Ge", 0.125, 0.125, 0.3061], ["Ge", 0.375, 0.375, 0.3061], ["Ge", 0.125, 0.625, 0.3061], ["Ge", 0.375, 0.875, 0.3061], ["Ge", 0.625, 0.125, 0.3061], ["Ge", 0.875, 0.375, 0.3061], ["Ge", 0.625, 0.625, 0.3061], ["Ge", 0.875, 0.875, 0.3061], ["Ge", 0.0, 0.0, 0.2624], ["Ge", 0.25, 0.25, 0.2624], ["Ge", 0.0, 0.5, 0.2624], ["Ge", 0.25, 0.75, 0.2624], ["Ge", 0.5, 0.0, 0.2624], ["Ge", 0.75, 0.25, 0.2624], ["Ge", 0.5, 0.5, 0.2624], ["Ge", 0.75, 0.75, 0.2624], ["Ge", 0.125, 0.375, 0.2186], ["Ge", 0.375, 0.125, 0.2186], ["Ge", 0.125, 0.875, 0.2186], ["Ge", 0.375, 0.625, 0.2186], ["Ge", 0.625, 0.375, 0.2186], ["Ge", 0.875, 0.125, 0.2186], ["Ge", 0.625, 0.875, 0.2186], ["Ge", 0.875, 0.625, 0.2186], ["Ge", 0.0, 0.25, 0.1749], ["Ge", 0.25, 0.0, 0.1749], ["Ge", 0.0, 0.75, 0.1749], ["Ge", 0.25, 0.5, 0.1749], ["Ge", 0.5, 0.25, 0.1749], ["Ge", 0.75, 0.0, 0.1749], ["Ge", 0.5, 0.75, 0.1749], ["Ge", 0.75, 0.5, 0.1749], ["Ge", 0.125, 0.125, 0.1312], ["Ge", 0.375, 0.375, 0.1312], ["Ge", 0.125, 0.625, 0.1312], ["Ge", 0.375, 0.875, 0.1312], ["Ge", 0.625, 0.125, 0.1312], ["Ge", 0.875, 0.375, 0.1312], ["Ge", 0.625, 0.625, 0.1312], ["Ge", 0.875, 0.875, 0.1312], ["Ge", 0.0043, 0.993, 0.0865], ["Ge", 0.2524, 0.2454, 0.0876], ["Ge", 0.9942, 0.5016, 0.0879], ["Ge", 0.2531, 0.753, 0.0849], ["Ge", 0.5001, 0.0, 0.0877], ["Ge", 0.752, 0.2525, 0.0882], ["Ge", 0.5015, 0.4972, 0.0872], ["Ge", 0.7552, 0.7482, 0.0881], ["Ge", 0.112, 0.3664, 0.0476], ["Ge", 0.3593, 0.105, 0.0429], ["Ge", 0.1297, 0.8761, 0.0365], ["Ge", 0.3816, 0.6246, 0.0428], ["Ge", 0.6273, 0.3734, 0.0426], ["Ge", 0.8742, 0.1208, 0.0471], ["Ge", 0.6299, 0.8705, 0.0461], ["Ge", 0.8736, 0.6259, 0.0415], ["Ge", 0.0056, 0.2251, 0.0011], ["Ge", 0.2027, 0.0114, 0.9789], ["Ge", 0.0202, 0.7236, 0.9957], ["Ge", 0.2311, 0.5033, 0.0099], ["Ge", 0.5131, 0.2221, 0.007], ["Ge", 0.737, 0.0135, 0.003], ["Ge", 0.5212, 0.7388, 0.0003], ["Ge", 0.7272, 0.5228, 0.9987], ["Mg", 0.0109, 0.8195, 0.5993], ["O", 0.4819, 0.2745, 0.9571], ["O", 0.865, 0.3917, 0.4566], ["O", 0.4967, 0.2676, 0.6452], ["Mg", 0.969, 0.2239, 0.7926], ["Mg", 0.4045, 0.1421, 0.6727], ["O", 0.0989, 0.1507, 0.8233], ["Mg", 0.5809, 0.9198, 0.7928], ["Mg", 0.2485, 0.3908, 0.7746], ["O", 0.3243, 0.8938, 0.5493], ["O", 0.7892, 0.975, 0.7054], ["O", 0.8891, 0.7079, 0.6189], ["Mg", 0.592, 0.199, 0.9147], ["O", 0.2305, 0.946, 0.77], ["Mg", 0.6434, 0.5883, 0.5147], ["O", 0.4639, 0.8245, 0.9617], ["Mg", 0.3667, 0.3268, 0.8529], ["O", 0.7964, 0.0182, 0.5366], ["Mg", 0.1011, 0.2037, 0.5082], ["Mg", 0.3842, 0.9811, 0.7421], ["O", 0.2947, 0.5176, 0.7348], ["O", 0.511, 0.6374, 0.6897], ["Mg", 0.8107, 0.1926, 0.5337], ["O", 0.587, 0.143, 0.7176], ["Mg", 0.4834, 0.0804, 0.8484], ["Mg", 0.2753, 0.8638, 0.8226], ["O", 0.7386, 0.7807, 0.8951], ["Mg", 0.0158, 0.4697, 0.7759], ["O", 0.0274, 0.5504, 0.4855], ["Mg", 0.104, 0.3089, 0.8577], ["Mg", 0.6687, 0.9015, 0.5207], ["O", 0.9575, 0.1953, 0.6276], ["Mg", 0.669, 0.5864, 0.6652], ["O", 0.6893, 0.5507, 0.8633], ["Mg", 0.637, 0.731, 0.7413], ["Mg", 0.5771, 0.1718, 0.6048], ["O", 0.3274, 0.0795, 0.9533], ["O", 0.998, 0.8106, 0.7041], ["Mg", 0.869, 0.8657, 0.9167], ["Mg", 0.6822, 0.4487, 0.586], ["Mg", 0.9026, 0.077, 0.6718], ["Mg", 0.9937, 0.5747, 0.6253], ["O", 0.5709, 0.441, 0.5363], ["Mg", 0.1353, 0.505, 0.9319], ["O", 0.8156, 0.2332, 0.696], ["O", 0.4526, 0.9787, 0.6592], ["Mg", 0.9333, 0.6318, 0.7197], ["O", 0.1524, 0.95, 0.9313], ["O", 0.2639, 0.6124, 0.5452], ["O", 0.4624, 0.0534, 0.7888], ["O", 0.0474, 0.8441, 0.5404], ["Mg", 0.3464, 0.6243, 0.665], ["Mg", 0.1758, 0.1966, 0.7054], ["Mg", 0.0817, 0.9449, 0.7393], ["Mg", 0.469, 0.2137, 0.7581], ["O", 0.2475, 0.2546, 0.8913], ["O", 0.7332, 0.4159, 0.6528], ["Mg", 0.6782, 0.4486, 0.7622], ["Mg", 0.034, 0.5343, 0.8585], ["Mg", 0.2704, 0.1082, 0.8002], ["Mg", 0.4476, 0.8082, 0.6841], ["O", 0.1625, 0.6223, 0.8906], ["Mg", 0.5341, 0.7317, 0.5884], ["O", 0.5405, 0.9818, 0.488], ["Mg", 0.6208, 0.004, 0.6846], ["O", 0.2842, 0.1369, 0.5045], ["O", 0.2598, 0.4261, 0.964], ["Mg", 0.1579, 0.4692, 0.6971], ["O", 0.8061, 0.9847, 0.956], ["O", 0.5842, 0.5957, 0.7742], ["O", 0.1682, 0.4553, 0.8241], ["Mg", 0.6195, 0.2954, 0.6876], ["O", 0.117, 0.8348, 0.8476], ["Mg", 0.0435, 0.7346, 0.4915], ["O", 0.5465, 0.377, 0.7328], ["O", 0.3422, 0.2694, 0.7977], ["Mg", 0.4829, 0.6496, 0.8202], ["O", 0.5324, 0.8732, 0.7315], ["Mg", 0.7725, 0.9764, 0.596], ["O", 0.9847, 0.7614, 0.9447], ["Mg", 0.7514, 0.1299, 0.7377], ["O", 0.6972, 0.086, 0.6337], ["Mg", 0.7054, 0.6234, 0.9165], ["Mg", 0.4751, 0.9917, 0.955], ["O", 0.5232, 0.2544, 0.8628], ["O", 0.9076, 0.6281, 0.8328], ["O", 0.9468, 0.856, 0.4597], ["O", 0.6946, 0.359, 0.8112], ["O", 0.1116, 0.3402, 0.738], ["O", 0.6175, 0.6035, 0.4525], ["Mg", 0.4188, 0.5123, 0.5405], ["Mg", 0.8592, 0.8205, 0.6649], ["O", 0.7361, 0.7627, 0.4925], ["O", 0.6709, 0.8406, 0.5778], ["Mg", 0.3596, 0.7479, 0.5094], ["O", 0.3158, 0.013, 0.8509], ["Mg", 0.3008, 0.2124, 0.5695], ["Mg", 0.5811, 0.421, 0.8504], ["O", 0.1268, 0.6888, 0.6199], ["O", 0.0398, 0.0577, 0.4835], ["O", 0.0702, 0.0649, 0.6945], ["Mg", 0.0461, 0.9879, 0.8363], ["O", 0.0662, 0.6358, 0.7625], ["O", 0.9972, 0.5123, 0.6804], ["Mg", 0.7936, 0.2472, 0.6319], ["O", 0.758, 0.2361, 0.8956], ["Mg", 0.6174, 0.8986, 0.8797], ["Mg", 0.3535, 0.9275, 0.6147], ["Mg", 0.2442, 0.0772, 0.8972], ["Mg", 0.8726, 0.3965, 0.6959], ["O", 0.198, 0.3463, 0.4876], ["O", 0.2074, 0.7069, 0.472], ["O", 0.1772, 0.9222, 0.6158], ["Mg", 0.4671, 0.5262, 0.7349], ["O", 0.7822, 0.4898, 0.9497], ["O", 0.9664, 0.9125, 0.7861], ["O", 0.2617, 0.4863, 0.6482], ["O", 0.3905, 0.7565, 0.6218], ["O", 0.3764, 0.852, 0.4535], ["Mg", 0.7295, 0.7111, 0.8361], ["O", 0.0185, 0.4159, 0.9022], ["Mg", 0.2374, 0.6757, 0.7534], ["O", 0.9561, 0.2807, 0.5306], ["Mg", 0.1432, 0.801, 0.6679], ["Mg", 0.5789, 0.2761, 0.5286], ["O", 0.3871, 0.515, 0.4761], ["O", 0.3246, 0.3824, 0.5732], ["Mg", 0.1248, 0.7872, 0.9047], ["O", 0.2544, 0.201, 0.6425], ["O", 0.8268, 0.1347, 0.791], ["Mg", 0.7659, 0.6868, 0.5815], ["Mg", 0.8165, 0.4722, 0.8276], ["Mg", 0.8164, 0.9766, 0.8186], ["O", 0.2812, 0.7574, 0.6998], ["O", 0.9177, 0.9446, 0.6263], ["O", 0.9227, 0.2327, 0.9562], ["Mg", 0.0305, 0.2821, 0.5852], ["O", 0.1392, 0.1417, 0.5678], ["O", 0.7713, 0.7062, 0.702], ["Mg", 0.2119, 0.5266, 0.492], ["Mg", 0.2034, 0.5036, 0.5899], ["Mg", 0.7111, 0.2011, 0.835], ["Mg", 0.8524, 0.8602, 0.7435], ["O", 0.6332, 0.6063, 0.6079], ["Mg", 0.4103, 0.0289, 0.5232], ["Mg", 0.1081, 0.087, 0.631], ["O", 0.7017, 0.2305, 0.4873], ["O", 0.4245, 0.4965, 0.8483], ["O", 0.6589, 0.0241, 0.836], ["Mg", 0.9336, 0.4565, 0.532], ["O", 0.0392, 0.4567, 0.5831], ["O", 0.3183, 0.7009, 0.8067], ["O", 0.328, 0.1431, 0.7251], ["O", 0.5422, 0.0339, 0.9052], ["Mg", 0.2718, 0.578, 0.8465], ["O", 0.7048, 0.2679, 0.5761], ["O", 0.9074, 0.9902, 0.8746], ["O", 0.1226, 0.6026, 0.9849], ["O", 0.6268, 0.6353, 0.9768], ["Mg", 0.8648, 0.3598, 0.9211], ["Mg", 0.8583, 0.1098, 0.9161], ["Mg", 0.3081, 0.2669, 0.9475], ["O", 0.607, 0.0991, 0.9871], ["Mg", 0.014, 0.7474, 0.8078], ["Mg", 0.2486, 0.7467, 0.5844], ["O", 0.4996, 0.6794, 0.5329], ["O", 0.739, 0.8251, 0.7862], ["O", 0.7928, 0.5473, 0.5462], ["O", 0.9568, 0.3715, 0.8222], ["Mg", 0.3522, 0.3504, 0.6331], ["O", 0.4685, 0.151, 0.5596], ["Mg", 0.1649, 0.9734, 0.5526], ["O", 0.1382, 0.1566, 0.9841], ["O", 0.8486, 0.4844, 0.7488], ["O", 0.5526, 0.7953, 0.8371], ["Mg", 0.9312, 0.9454, 0.5131]]}, "definitions": "The barrier for holes is the channel's valence edge less the insulator's, and that for electrons is the insulator's conduction edge less the channel's. By our own rule, the glass's valence edge passes over one filled level for every 20 anions, which in oxides usually puts it 0.2 to 0.7 eV under the highest, and with nitrogen can put it further. Its conduction edge passes over up to as many empty levels that are spread over fewer than ten atoms.", "run_times": ["r²SCAN and HSE06 on the channel's crystal in our DFT code (8 atoms): 44 s on 16 vCPUs (Intel Xeon).", "melt, quench and vibrations of the glass with PET-MAD, 6 runs (132 atoms): 2,167 to 2,276 s each on 4 vCPUs (AMD EPYC).", "r²SCAN relaxation of the glass in our DFT code, 6 runs (132 atoms): 111 to 925 s each on 16 vCPUs (AMD EPYC, Intel Xeon).", "levels of the glass in our DFT code, once with HSE06 and twice with dielectric-dependent PBE0, 6 runs (132 atoms): 323 to 548 s each on 16 vCPUs (AMD EPYC).", "melt and quench of the insulator on the channel with PET-MAD, 10 runs (264 atoms): 1,335 to 1,858 s each on 16 vCPUs (AMD EPYC).", "r²SCAN relaxation of the stack in our DFT code, 10 runs (264 atoms): 199 to 702 s each on 16 vCPUs (AMD EPYC, Intel Xeon)."]}